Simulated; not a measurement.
{"formula": "SrAl2O4", "space_group": "P2_1", "property": "relaxed structure and ground state", "method": {"name": "revPBE", "program": "dft", "in_general": "The crystal is relaxed with density functional theory in a plane-wave PAW code, using revPBE, a GGA functional, with spin. DFT starts from a learned potential's guess (PET-MAD or PET-OMat) where that lies near the starting structure, and from the starting structure too where the guess goes far. A few collinear magnetic orders are tried wherever a moment survives, and the relaxation keeps the starting symmetry unless such an order lowers it. All this is at 0 K, for perfectly ordered crystals, without zero-point energy, spin–orbit coupling, a Hubbard U or long-range dispersion forces."}, "structure": {"cell": {"a": 5.246, "b": 9, "c": 8.629, "beta": 93.53}, "sites": [["Sr", "2a", 0.2029, 0, 0.0242], ["Sr", "2a", 0.2565, 0.9937, 0.4823], ["Al", "2a", 0.208, 0.3214, 0.3177], ["Al", "2a", 0.2185, 0.3203, 0.7062], ["Al", "2a", 0.2763, 0.6514, 0.2006], ["Al", "2a", 0.2815, 0.6577, 0.8117], ["O", "2a", 0.0591, 0.1898, 0.82], ["O", "2a", 0.0833, 0.819, 0.8015], ["O", "2a", 0.0983, 0.5029, 0.7375], ["O", "2a", 0.1207, 0.2774, 0.5094], ["O", "2a", 0.3566, 0.4985, 0.3239], ["O", "2a", 0.3561, 0.6061, 0.0088], ["O", "2a", 0.4195, 0.1754, 0.2713], ["O", "2a", 0.4413, 0.8172, 0.2642]], "relaxed_in": "revPBE", "starting_structure": "a measured one from the Crystallography Open Database", "before_relaxation": {"space_group": "P2_1", "cell": {"a": 5.163, "b": 8.816, "c": 8.447, "beta": 93.42}, "sites": [["Sr", "2a", 0.202, 0, 0.0292], ["Sr", "2a", 0.2507, 0.9929, 0.4905], ["Al", "2a", 0.2025, 0.3222, 0.3191], ["Al", "2a", 0.2236, 0.3244, 0.7087], ["Al", "2a", 0.2713, 0.6535, 0.2003], ["Al", "2a", 0.2842, 0.6615, 0.8105], ["O", "2a", 0.064, 0.1959, 0.826], ["O", "2a", 0.094, 0.8239, 0.794], ["O", "2a", 0.102, 0.5089, 0.735], ["O", "2a", 0.124, 0.2739, 0.513], ["O", "2a", 0.345, 0.4999, 0.327], ["O", "2a", 0.349, 0.6049, 0.01], ["O", "2a", 0.411, 0.1769, 0.264], ["O", "2a", 0.436, 0.8189, 0.265]]}}, "values": {"volume_Å3_per_atom": 14.52, "density_g_per_cm3": 3.36, "formation_energy_eV_per_atom": -2.896, "band_gap_eV": 4.19, "least_direct_gap_eV": 4.29, "magnetic_order": "none"}, "measured": ["Measured at an unlisted temperature: a = 5.163 Å, b = 8.816 Å, c = 8.447 Å and β = 93.42° (Zeitschrift für anorganische und allgemeine Chemie, 1981; COD 2002284). The relaxed volume is 6.0% larger. In the measured cell, the relaxed fractional coordinates put every atom within 0.09 Å of its measured place."], "notes_on_the_results": {"notes": ["Relaxed SrAl₂O₄: space group P2_1, 28 atoms in the primitive cell, 14.52 Å³ per atom, 3.36 g/cm³", "Neighbours: Sr1 has 7 O at 2.53 to 3.08 Å [1 more O at 3.42 Å]. Sr2 has 7 O (6 at 2.55 to 2.78 and 1 at 3.35 Å) and 2 Al at 3.28 Å [2 more O at 3.61 to 3.72 Å]. Al1, Al2, Al3 and Al4 have 4 O at 1.77 to 1.79 Å [AlO₄ tetrahedron, angles 103 to 116°]. O1 and O5 have 2 Al at 1.77 to 1.79 Å (125 to 126° apart) and 1 Sr at 2.54 to 2.55 Å. O2 and O6 have 2 Al at 1.78 to 1.79 Å (121 to 141° apart) and 2 Sr (1 at 2.53 to 2.57 and 1 at 3.08 to 3.35 Å). O3, O4, O7 and O8 have 2 Al at 1.77 to 1.79 Å (121 to 139° apart) and 2 Sr at 2.57 to 2.87 Å. The shortest Al–Al distance is 3.11 Å and Sr–Sr 3.95 Å.", "Formation energy: −2.896 eV per atom, from fcc Sr (space group Fm-3m, ferromagnetic in revPBE, unlike the real metal), fcc Al (space group Fm-3m) and O₂ molecules.", "Magnetism: no moments survive from a start with parallel spins.", "Band gap (revPBE): 4.19 eV, indirect, from the zone-boundary point k = (0.5, 0, 0) to Γ. The least direct gap is 4.29 eV, at Γ. Here k is in the reciprocal axes of the conventional cell."]}, "run_times": {"this_calculation": ["The learned potential PET-MAD, first guess at the structure, which DFT may not use (28 atoms): 14 s on 4 vCPUs (Intel Xeon).", "revPBE single point (28 atoms, 24 k-points, spin-polarised): 16 s on 4 vCPUs (AMD EPYC).", "revPBE single point (28 atoms, 108 k-points): 17 s on 16 vCPUs (AMD EPYC).", "revPBE relaxation (28 atoms, 24 k-points, 6 steps): 11 s on 16 vCPUs (AMD EPYC).", "revPBE single point with band energies (28 atoms, 24 k-points, bands at 66 k-points): 12 s on 16 vCPUs (AMD EPYC).", "revPBE single point with band energies, 2 runs (28 atoms, 24 k-points): 16 s (bands at 10 k-points) and 21 s (bands at 20 k-points) on 4 vCPUs (AMD EPYC).", "Together these used 15 vCPU-minutes."]}}